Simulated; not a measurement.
{"formula": "Ba2TiS4", "space_group": "Pnma", "property": "dielectric response", "method": {"name": "r²SCAN perturbation theory for the field, and r²SCAN+rVV10 finite displacements for the vibrations, at 0 K", "program": "dft"}, "notes": ["The indices and the reflectance, at normal incidence, hold well below the gap and above the vibrations, and the polarisability is by Clausius and Mossotti's relation. A single permittivity is a mean over directions, and the single index and the reflectance follow from the mean electronic permittivity. The principal indices are listed lowest first, and the birefringence is their spread.", "Tensors have x along a and y in the plane of a and b, and a Born tensor is that of the atom at its site's listed position, with a row for each direction of the field. An element's sites are numbered in the structure's order.", "The listed frequencies are harmonic, at Γ and transverse, with each degenerate set given once. Stability away from Γ wasn't calculated.", "The remaining notes are on the crystal's structure and ground state.", "The gap in r²SCAN+rVV10 is typically 20 to 30% too narrow, by our tests."], "caution": "The crystal's structure or ground state is in some doubt; see the notes after the results.", "structure": {"cell": {"a": 9.083, "b": 6.815, "c": 12.329}, "sites": [["Ba", "4c", 0.0246, 0.25, 0.1734], ["Ba", "4c", 0.367, 0.25, 0.9168], ["Ti", "4c", 0.2721, 0.25, 0.5737], ["S", "4c", 0.0187, 0.25, 0.9067], ["S", "4c", 0.1927, 0.25, 0.4009], ["S", "8d", 0.1672, 0.5096, 0.6503]], "relaxed_in": "r²SCAN+rVV10", "starting_structure": "a measured one from the Crystallography Open Database"}, "values": {"static_permittivity": 15.1, "electronic_permittivity": 5.28, "ionic_permittivity": 9.81, "refractive_index": 2.3, "principal_refractive_indices": [2.237, 2.311, 2.341], "birefringence": 0.104, "reflectance_below_the_gap": 0.155, "electronic_polarisability_Å3_per_formula_unit": 26.8, "static_permittivity_tensor": [[11.9, 0, 0], [0, 20.1, 0], [0, 0, 13.3]], "electronic_permittivity_tensor": [[5.34, 0, 0], [0, 5.48, 0], [0, 0, 5.0]], "born_charges_e": [{"site": "Ba1", "mean": 2.81, "tensor": [[2.67, 0, 0.06], [0, 2.73, 0], [-0.01, 0, 3.03]]}, {"site": "Ba2", "mean": 2.79, "tensor": [[3.35, 0, -0.14], [0, 2.72, 0], [-0.03, 0, 2.29]]}, {"site": "Ti", "mean": 2.74, "tensor": [[2.98, 0, 0.03], [0, 3.0, 0], [0, 0, 2.23]]}, {"site": "S1", "mean": -2.09, "tensor": [[-3.58, 0, -0.04], [0, -1.34, 0], [0.13, 0, -1.35]]}, {"site": "S2", "mean": -2.11, "tensor": [[-1.73, 0, -0.64], [0, -1.57, 0], [-0.35, 0, -3.02]]}, {"site": "S3", "mean": -2.07, "tensor": [[-1.85, 0.44, 0.37], [0.61, -2.77, -0.67], [0.22, -0.67, -1.59]]}], "infrared_active_frequencies_cm-1": [38, 42, 59, 61, 65, 81, 86, 90, 103, 114, 119, 123, 127, 135, 142, 145, 156, 186, 186, 192, 194, 198, 221, 221, 406, 409, 461, 461, 462, 483, 494], "permittivity_that_each_adds": [0.4, 0.22, 1.55, 0.83, 1.49, 0.75, 0.04, 0.2, 0.21, 0.78, 0.43, 0.3, 0.57, 0.21, 0.12, 0.87, 0.02, 0.0, 0.01, 0.02, 0.0, 0.01, 0.06, 0.0, 0.02, 0.01, 0.15, 0.26, 0.24, 0.03, 0.02], "other_optical_frequencies_cm-1": [33, 39, 39, 43, 49, 51, 54, 55, 64, 67, 68, 74, 78, 83, 83, 86, 97, 99, 102, 103, 107, 111, 114, 117, 120, 127, 132, 146, 153, 155, 163, 170, 174, 178, 181, 186, 189, 202, 205, 219, 224, 405, 406, 446, 453, 459, 461, 462, 480, 490], "highest_polar_longitudinal_frequency_cm-1": 505}, "ground_state": {"method": "r²SCAN+rVV10", "program": "dft", "energy_above_hull_meV_per_atom": 0, "magnetic_order": "none"}, "notes_on_the_results": {"notes": ["Of the 9.81 that the ions add to the mean permittivity, 1.55 comes from the vibration at 59 cm⁻¹ (kinetic energy 77% S and 23% Ba), 1.49 from that at 65 cm⁻¹ (78% Ba and 19% S) and 0.87 from that at 145 cm⁻¹ (47% S, 31% Ba and 22% Ti). The lowest vibration that adds 0.1 or more is at 38 cm⁻¹ (65% Ba and 25% S), and adds 0.40. The polar vibrations' mean frequency, weighted by what each adds and taken over inverse squares, is 74 cm⁻¹.", "The lowest optical vibration's kinetic energy is 69% Ba and 28% S, and the highest one's 57% S and 43% Ti.", "The structure's symmetry forbids piezoelectricity.", "The remaining notes are on the crystal's structure and ground state.", "Learned potentials relaxed some other structures of this formula and put them higher, and DFT didn't calculate them, so one may still be lower."], "on_the_method": {"known_error": "In our tests against measurements, in r²SCAN, electronic permittivities over 5, in transition metals' compounds, were typically 16% too high (12 crystals), and static ones under 20 in those compounds were 13% off (10, mostly measured at room temperature)."}}, "run_times": {"this_property": ["r²SCAN+rVV10 finite-difference Γ-point phonons with their ground state (28 atoms, 24 k-points): 4.0 min on 16 vCPUs (AMD EPYC).", "r²SCAN DFPT permittivity and Born charges with their ground state (28 atoms, 24 k-points, further k-points of its own for the field's response): 65 s on 16 vCPUs (AMD EPYC).", "Together these used 82 vCPU-minutes."]}}